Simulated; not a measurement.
{"formula": "CaMg2Bi2", "space_group": "P-3m1", "property": "the gap in a hybrid made for molecules, with unscreened exchange at long range", "method": {"name": "a long-range corrected hybrid, starting from the crystal as relaxed in r²SCAN+rVV10", "program": "dft", "settings": {"hybrid": "LC-wPBE"}, "run_in": "LC-ωPBE", "as_run": ["The DFT code calculated the crystal as relaxed in r²SCAN+rVV10, with no atom moved, in LC-ωPBE, which has no exact exchange at short range and 100% at long range, on PBE."], "in_general": "CAM-B3LYP (Yanai et al., 2004) and LC-ωPBE (Vydrov and Scuseria, 2006) lack a crystal's screening. Spin–orbit coupling and zero-point motion are left out. Allowing for those, in our tests CAM-B3LYP's gaps were 1 to 3 eV too wide in semiconductors and main-group oxides, and LC-ωPBE's 4 to 5, reaching 5 and 7 with partly filled d shells. CAM-B3LYP was within about 1 eV in alkali halides and alkaline-earth fluorides. The DFT code gives the levels and the moments. Our own scripts find the band edges, taking levels between the k-mesh's points from a like hybrid of shorter range.", "caveats": ["Spin–orbit coupling, which is left out, may narrow this gap. In our tests on 266 insulators with bismuth, pooled over methods from PBE and r²SCAN to hybrids and G₀W₀, it took 0.45 eV off the gap in the median, and up to 1.7."]}, "notes": ["The DFT code calculated the crystal as relaxed in r²SCAN+rVV10, with no atom moved, in LC-ωPBE, which has no exact exchange at short range and 100% at long range, on PBE."], "structure": {"cell": {"a": 4.735, "c": 7.652}, "sites": [["Ca", "1a", 0, 0, 0], ["Mg", "2d", "1/3", "2/3", 0.3715], ["Bi", "2d", "1/3", "2/3", 0.7591]], "relaxed_in": "r²SCAN+rVV10", "starting_structure": "a measured one from the Crystallography Open Database"}, "values": {"band_gap_by_LC-ωPBE_in_eV": 4.8}, "notes_on_the_results": {"notes": ["Band gap (LC-ωPBE): 4.80 eV, direct, at Γ. Spin–orbit coupling, which is left out, may narrow this gap. In our tests on 266 insulators with bismuth, pooled over methods from PBE and r²SCAN to hybrids and G₀W₀, it took 0.45 eV off the gap in the median, and up to 1.7. r²SCAN+rVV10's own gap is 1.05 eV, from Γ to M, and its least direct gap is 1.15 eV."]}, "run_times": {"this_calculation": ["LC-ωPBE single point (5 atoms, 144 k-points): 46 s on 16 vCPUs (Intel Xeon)."]}}